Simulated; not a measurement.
{"formula": "Li3Sr2HgSb4", "space_group": "P-4m2", "property": "Mössbauer parameters", "of": {"nucleus": "121Sb"}, "method": {"name": "r²SCAN+rVV10", "program": "dft", "known_error": "In our tests its isomer shifts missed 16 measured ones by 0.5 mm/s on average, and its quadrupole couplings missed 83 measured ones of various elements, three of them Sb's, by 10% in the median."}, "notes": ["The parameters are for atoms at rest. Velocities are for the γ ray of 37.13 keV. The coupling is eQVzz, for the ground level's tabulated quadrupole moment Q of −543 mb (Stone, IAEA, INDC(NDS)-0833, 2021). A site's number counts its element's sites in the structure's order.", "The isomer shift is against InSb, from the density at the nucleus by a straight line that is fitted to the measured shifts of 16 sites. In our tests that line put InSb itself at +0.47 mm/s, and not at zero. How well it ranks similar crystals hasn't been tested.", "Spin–orbit coupling is left out, which can move the gradients at and beside Hg and Sb. In our tests it moved some heavy elements' by next to nothing, and Bi's in Bi₂Se₃ by over half.", "Where the asymmetry is near 1, the signs and Vzz's axis say little."], "values": {"sites": {"Sb1": {"isomer_shift_mm_per_s": -1.06, "quadrupole_coupling_mm_per_s": 13.88, "Vzz_1e21_V_per_m2": -31.7, "asymmetry": 0, "Vzz_axis": "along c"}, "Sb2": {"isomer_shift_mm_per_s": -1.08, "quadrupole_coupling_mm_per_s": 15.41, "Vzz_1e21_V_per_m2": -35.1, "asymmetry": 0, "Vzz_axis": "along c"}, "Sb3": {"isomer_shift_mm_per_s": 1.16, "quadrupole_coupling_mm_per_s": 8.66, "Vzz_1e21_V_per_m2": -19.7, "asymmetry": 0.89, "Vzz_axis": "at right angles to c"}}, "mean_isomer_shift_mm_per_s": 0.04}, "structure": {"cell": {"a": 4.67, "c": 11.551}, "sites": [["Li", "1a", 0, 0, 0], ["Li", "2g", 0, 0.5, 0.3744], ["Sr", "2g", 0, 0.5, 0.7401], ["Hg", "1b", 0.5, 0.5, 0], ["Sb", "1c", 0.5, 0.5, 0.5], ["Sb", "1d", 0, 0, 0.5], ["Sb", "2g", 0, 0.5, 0.1475]], "relaxed_in": "r²SCAN+rVV10", "starting_structure": "a calculated one from the Alexandria database"}, "ground_state": {"method": "r²SCAN+rVV10", "program": "dft", "energy_above_hull_meV_per_atom": 0, "magnetic_order": "none"}, "notes_on_the_results": {"notes": ["By Löwdin's projections, Sb1's valence shell holds 1.66 s and 3.80 p electrons, of which the p orbital along the axis of Vzz holds 1.51 electrons, and the two across it 1.14 each on average; Sb2's valence shell holds 1.66 s and 3.80 p electrons, of which the p orbital along the axis of Vzz holds 1.53 electrons, and the two across it 1.14 each on average; Sb3's valence shell holds 1.59 s and 4.34 p electrons, of which the p orbital along the axis of Vzz holds 1.54 electrons, and the two across it 1.40 each on average. These counts move charge from anions to cations, so they compare only between sites with like neighbours, and to about 0.03 electron. In our tests such counts followed large changes of a gradient, but not always those of about 10%. In a few test crystals an s electron was worth about −19 mm/s of shift, and a p electron +1."]}, "run_times": {"this_property": ["r²SCAN+rVV10 single point with electric field gradients, 2 runs (10 atoms): 17 s (768 k-points) and 33 s (1,568 k-points) on 16 vCPUs (Intel Xeon).", "r²SCAN+rVV10 single point (10 atoms, 384 k-points): 45 s on 4 vCPUs (Intel Xeon).", "Together these used 16 vCPU-minutes."]}}